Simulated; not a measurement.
{"formula": "Ce3RhPt2InPb2", "space_group": "Amm2", "property": "electric field gradients and quadrupole couplings", "method": {"name": "r²SCAN", "program": "dft", "known_error": "These runs use the DFT code's usual PAW data, as the ground state did."}, "notes": ["The gradients are for atoms at rest. Vzz is the tensor's principal value of largest size. A coupling is the size of eQVzz/h, for the isotope's tabulated quadrupole moment Q (Stone, IAEA, INDC(NDS)-0833, 2021). A site's number counts its element's sites in the structure's order.", "Spin–orbit coupling is left out, which can move the gradients at and beside Ce, Pt, In and Pb. In our tests it moved some heavy elements' by next to nothing, and Bi's in Bi₂Se₃ by over half.", "We haven't compared a gradient at Pt and Pb with measurement, so the known error doesn't cover it.", "The gradients are those of the magnetic state, whose order, uneven filling of the orbitals or slight distortion can give a site a gradient or an asymmetry that the structure's symmetry forbids. Where it makes a site's atoms differ, the largest is given. An NQR line leaves out the hyperfine field of that order, which would split it.", "The remaining notes are on the crystal's structure and ground state.", "r²SCAN leaves the 4f electron of trivalent Ce at the Fermi level, which can make an insulator a metal. A partly filled 4f shell has several states in r²SCAN, and a calculation can end in one that is up to 0.1 eV per atom above the lowest.", "r²SCAN can give a metal moments that are too large, or that the real one lacks, and can choose the wrong order."], "caution": "Some of these results are doubtful; see the notes after them.", "values": {"sites": {"Ce1": {"Vzz_1e21_V_per_m2": null}, "Ce2": {"Vzz_1e21_V_per_m2": null}, "Rh": {"Vzz_1e21_V_per_m2": 6.94, "asymmetry": 0.66}, "Pt": {"Vzz_1e21_V_per_m2": 42.6, "asymmetry": 0.29, "Vzz_axis": "along a"}, "In": {"Vzz_1e21_V_per_m2": -2.53, "asymmetry": 0.59, "isotope": "115In", "quadrupole_coupling_size_MHz": 47.3, "highest_NQR_line_MHz": 7.66}, "Pb": {"Vzz_1e21_V_per_m2": 12.6, "asymmetry": 0.48}}}, "structure": {"cell": {"a": 4.022, "b": 13.579, "c": 7.777}, "sites": [["Ce", "2a", 0, 0, 0], ["Ce", "4d", 0, 0.2043, 0.3767], ["Rh", "2a", 0, 0, 0.5817], ["Pt", "4e", 0.5, 0.1626, 0.0919], ["In", "2b", 0.5, 0, 0.3345], ["Pb", "4e", 0.5, 0.1261, 0.7086]], "relaxed_in": "r²SCAN", "starting_structure": "a calculated one from the Open Quantum Materials Database"}, "ground_state": {"method": "r²SCAN", "program": "dft", "energy_above_hull_meV_per_atom": 0, "magnetic_order": "ferrimagnetic", "kind_of_order_is_decided_in_this_method": false}, "notes_on_the_results": {"notes": ["In 10²¹ V/m², Vzz comes out as −3.97 (asymmetry 0.13) at Ce1 and −2.57 (asymmetry 0.57) at Ce2. That isn't given as a value, since the f shell may be partly filled, and this calculation can't be relied on for which of its orbitals are filled.", "By Löwdin's projections in the DFT code, Pt's d orbitals hold 8.99 electrons, and dxy + dx²−y² − (dxz + dyz)/2 − dz² is +0.01, with z along the axis of Vzz. These counts move charge from anions to cations, so they compare only between sites with like neighbours, and to about 0.03 electron. A positive imbalance makes Vzz more positive, but uneven p orbitals, which aren't counted, often outweigh it.", "The gradient at Pt is what is left of large parts that cancel.", "At Rh, In and Pb, a coarser mesh of k-points may change the gradient by up to a quarter, or by 0.04 × 10²¹ V/m² where it is small."]}, "run_times": {"this_property": ["r²SCAN single point with electric field gradients, with its SCF unconverged, 3 runs (9 atoms, 1,920 k-points, spin-polarised): 22 to 31 min each on 16 vCPUs (Intel Xeon), summing to 82 min.", "r²SCAN search for the lowest filling of the orbitals with electric field gradients (9 atoms, 1,920 k-points, spin-polarised): 29 min on 16 vCPUs (Intel Xeon).", "r²SCAN single point with electric field gradients on a coarser k-mesh as a check, with its SCF unconverged, 3 runs (9 atoms, 1,040 k-points, spin-polarised): 7.7 to 16 min each on 16 vCPUs (Intel Xeon), summing to 39 min.", "r²SCAN search for the lowest filling of the orbitals with electric field gradients on a coarser k-mesh as a check (9 atoms, 1,040 k-points, spin-polarised): 16 min on 16 vCPUs (Intel Xeon).", "r²SCAN single point (9 atoms, 480 k-points, spin-polarised): 4.4 min on 16 vCPUs (Intel Xeon).", "Together these used 46 vCPU-hours."]}}